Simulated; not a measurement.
{"formula": "NaPuVF6", "space_group": "P-31c", "property": "effective masses", "method": {"name": "HSE06 without spin–orbit coupling or phonons, as the bare bands' conductivity masses, averaged over each edge's carriers at 300 K", "program": "dft"}, "notes": ["Spin–orbit coupling on its heavy atoms can change the masses markedly.", "The remaining notes are on the crystal's structure and ground state.", "A partly filled 5f shell has several states in r²SCAN, and a calculation can end in one that is up to 0.1 eV per atom above the lowest, with another gap and another ranking of the magnetic orders.", "r²SCAN puts the filled 5f levels of plutonium too high and the empty ones too low, so the real gap may be much wider than r²SCAN's, as it was by 1.5 to 2 eV in our tests of three dioxides.", "r²SCAN+U can choose the wrong magnetic order, or give one to a crystal that really has none."], "caution": "Some of these results are doubtful; see the notes after them.", "values": {"electron_mass_mₑ": "over 50", "electron_mass_in_the_lightest_direction_mₑ": 48, "electron_mass_in_the_heaviest_direction_mₑ": "over 50", "electron_density_of_states_mass_mₑ": 24, "effective_density_of_conduction_states_at_300_K_per_cm3": 2.9e+21, "hole_mass_mₑ": "over 50", "hole_density_of_states_mass_mₑ": 17, "effective_density_of_valence_states_at_300_K_per_cm3": 1.8e+21}, "structure": {"cell": {"a": 5.489, "c": 10.192}, "sites": [["Na", "2c", "1/3", "2/3", 0.25], ["Pu", "2b", 0, 0, 0], ["V", "2d", "2/3", "1/3", 0.25], ["F", "12i", 0.0244, 0.3514, 0.6342]], "relaxed_in": "r²SCAN+U (U = 1 eV on V)", "starting_structure": "a calculated one from the Alexandria database"}, "ground_state": {"method": "r²SCAN+U", "program": "dft", "energy_above_hull_meV_per_atom": 70, "magnetic_order": "ferromagnetic", "kind_of_order_is_decided_in_this_method": false}, "notes_on_the_results": {"notes": ["Electrons at 300 K, from the DFT code's levels in HSE06, without spin–orbit coupling, which isn't set up here for magnets. The sums are on a k-mesh of 1,280 points, which is filled where there are carriers. HSE06's levels were found at 526 distinct points, and give a gap of 2.70 eV. The electrons lie in one valley at Γ.", "Over all their valleys, the conductivity mass is 70 mₑ in the ab plane and 47.7 along c, with a harmonic mean of 61. The density-of-states mass is 23.6 mₑ, and so the complexity factor is 0.2, which is that mass over the conductivity mass's harmonic mean in all three directions, both unrounded, to the power 3/2. Somewhere among the calculated states within 0.1 eV of the edge, the band meets the next of its spin.", "A mass over 50 mₑ is only rough.", "The electrons' edge is of the majority spin. The density-of-states mass is that of one band with both spins which would hold as many carriers. In reality an actinide's 5f bands are much changed by spin–orbit coupling and by correlation, which are left out, so the figures for an edge that is made of them are only a rough guide. The masses are averaged over any magnetic domains, with the moments held in their order, which a real crystal may have lost at 300 K.", "Holes at 300 K, from the DFT code's levels in HSE06, without spin–orbit coupling, which isn't set up here for magnets. The sums are on a k-mesh of 1,280 points, which is filled where there are carriers. HSE06's levels were found at 527 distinct points, and give a gap of 2.70 eV. The holes lie in one valley at M.", "Over all their valleys, the conductivity mass is 54 mₑ in the ab plane and 66 along c, with a harmonic mean of 57. The density-of-states mass is 17.2 mₑ, and so the complexity factor is 0.2, which is that mass over the conductivity mass's harmonic mean in all three directions, both unrounded, to the power 3/2. Somewhere among the calculated states within 0.1 eV of the edge, the band meets the next of its spin.", "The holes' edge is of the majority spin. The density-of-states mass is that of one band with both spins which would hold as many carriers. In reality an actinide's 5f bands are much changed by spin–orbit coupling and by correlation, which are left out, so the figures for an edge that is made of them are only a rough guide. The masses are averaged over any magnetic domains, with the moments held in their order, which a real crystal may have lost at 300 K.", "Real carriers in bands so narrow often hop as small polarons, which are left out.", "The remaining notes are on the crystal's structure and ground state.", "The ground state's moments on plutonium are the spins alone, without the orbital moments that spin–orbit coupling brings. The real moments on plutonium, and their order, may be quite different, or they may vanish.", "A distortion to a lower symmetry strains the crystal by up to 1.0% and shifts atoms by up to 0.03 Å, which is averaged out in the structure that is given."], "on_the_method": {"known_error": "We have no test on magnets or on bands so narrow, and in our tests on 15 crystals without moments and with gaps over 1 eV, HSE06's electron masses were typically 10% from the measured ones, while holes' are less sure."}}, "run_times": {"this_property": ["HSE06 single point with band energies, 77 runs (18 atoms, 30 k-points, spin-polarised): from 4.2 min (bands at 3 k-points) to 16 min (bands at 14 k-points) on 16 vCPUs, summing to 12 h.", "PBEsol+U single point, 2 runs (18 atoms, 12 k-points, spin-polarised): 17 to 31 s each on 4 vCPUs (AMD EPYC).", "PBEsol+U search for the lowest filling of the orbitals (18 atoms, 12 k-points, spin-polarised, light settings): 66 s on 4 vCPUs (Intel Xeon).", "Together these used 190 vCPU-hours."]}}